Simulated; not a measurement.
{"formula": "CaMnTi2O6", "space_group": "P4_2mc", "property": "Bader charges", "method": {"name": "r²SCAN+U (U = 1.7 eV on Mn and 1.4 eV on Ti), with Bader's analysis of the density", "program": "our DFT code", "known_error": "In our tests on over 100 crystals, our DFT code's and VASP's mean charges of an element differed by 0.01 e in the median, and by about 0.3 e at most, in perchlorates, where our DFT code's match a calculation with all the electrons."}, "notes": ["A Bader charge is not an oxidation state: in a salt it's usually smaller, and in an alloy it also counts how the atoms share the space.", "Our own script averages the atoms' charges, and gives any maximum of the density on a bond between two like atoms of a non-metal or metalloid to those atoms.", "The remaining notes are on the crystal's structure and ground state.", "The measured crystal that matches it was made under high pressure, and may be only metastable at normal pressure.", "In our tests on oxides of divalent Mn or Ni, the gap in r²SCAN with a U was mostly too narrow, by up to 1.8 eV.", "r²SCAN+U can choose the wrong magnetic order, or give one to a crystal that really has none."], "structure": {"cell": {"a": 7.526, "c": 7.628}, "sites": [["Ca", "2a", 0, 0, 0], ["Ca", "2b", 0.5, 0.5, 0.0525], ["Mn", "2c", 0, 0.5, 0.0225], ["Mn", "2c", 0, 0.5, 0.5809], ["Ti", "8f", 0.245, 0.2574, 0.285], ["O", "4d", 0.1943, 0, 0.7371], ["O", "4d", 0.2977, 0, 0.3314], ["O", "4e", 0.2093, 0.5, 0.2023], ["O", "4e", 0.3052, 0.5, 0.8063], ["O", "8f", 0.1975, 0.3026, 0.5208]], "relaxed_in": "r²SCAN+U (U = 1.7 eV on Mn and 1.4 eV on Ti)", "starting_structure": "a measured one from the Crystallography Open Database"}, "values": {"mean_charges_e": {"Ca": 1.6, "Mn": 1.55, "Ti": 2.37, "O": -1.32}, "mean_basin_volumes_Å3": {"Ca": 11.0, "Mn": 10.2, "Ti": 6.8, "O": 12.2}}, "ground_state": {"method": "r²SCAN+U", "program": "our DFT code", "energy_above_hull_meV_per_atom": 14, "magnetic_order": "antiferromagnetic"}, "run_times": {"this_property": ["Our DFT code, r²SCAN+U single point with Bader charges (40 atoms, 5×5×5 k-mesh, spin-polarised): 1.7 min on 16 vCPUs (AMD EPYC)."]}}